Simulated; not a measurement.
{"formula": "ScZr2NbZn8", "space_group": "R3m", "property": "magnetic ground state among collinear orders", "method": {"name": "r²SCAN", "program": "dft", "known_error": "On metals with no moment on V to Ni or in an f shell in our tests, it told rightly whether a magnet has a net moment or is an antiferromagnet in 4 of 7, gave moments to 7 of 18 that have no magnetic order, and made weak magnets' moments several times too large. Its competing phases and elements may have used any of our builds. Put on one zero, their energies agreed within 0.13 meV per atom in nine of ten, but about one magnetic run in fifty ended in another state."}, "notes": ["The moments are spins alone, and a site's is that within a sphere whose radius is about 0.4 of its atom's shortest bond.", "A label such as Zr1 counts that element's sites, in the structure's order.", "r²SCAN can give a metal moments that are too large, or that the real one lacks, and can choose the wrong order."], "caution": "Some of these results are doubtful; see the notes after them.", "structure": {"cell": {"a": 5.139, "c": 25.337}, "sites": [["Sc", "3a", 0, 0, 0], ["Zr", "3a", 0, 0, 0.1275], ["Zr", "3a", 0, 0, 0.6216], ["Nb", "3a", 0, 0, 0.4977], ["Zn", "3a", 0, 0, 0.3119], ["Zn", "3a", 0, 0, 0.8123], ["Zn", "9b", 0.166, 0.834, 0.3959], ["Zn", "9b", 0.1667, 0.8333, 0.8948]], "relaxed_in": "r²SCAN", "starting_structure": "a calculated one, made by putting other elements into a structure from the Materials Project or the Crystallography Open Database and relaxing it with the learned potential PET-OMat"}, "values": {"magnetic_order": "antiferromagnetic", "kind_of_order_is_decided_in_this_method": false, "net_moment_μB_per_formula_unit": 0.0, "site_moments_μB": {"Sc": [0.47, -0.47], "Zr1": [0.47, -0.47], "Zr2": [0.51, -0.51], "Nb": [0.7, -0.7]}, "list_of_orders": [{"order": "parallel spins", "energy_meV_per_magnetic_atom": 0}, {"order": "spins opposed in none of the Nb–Zr2 pairs at 3.05 Å, all of the Nb–Zr1 pairs at 3.15 Å, none of the Sc–Zr1 pairs at 3.18 Å and all at 5.99 Å (0.3 μB on Nb)", "energy_meV_per_magnetic_atom": 1.8}, {"order": "the ground state's order (spins opposed in all of the Nb–Zr2 pairs at 3.05 Å, none of the Nb–Zr1 pairs at 3.15 Å, none of the Sc–Zr1 pairs at 3.18 Å and all at 5.99 Å)", "energy_meV_per_magnetic_atom": 5.3}]}, "ground_state": {"method": "r²SCAN", "program": "dft", "energy_above_hull_meV_per_atom": 30}, "notes_on_the_results": {"notes": ["By their coarse meshes of k-points, the list's energies can be several meV off.", "The magnetic order is undecided, since the lowest states are too close to rank with confidence. One of them has a net moment of 0.8 μB per formula unit, and the values are for another. Spins are parallel out to 3.11 Å, and opposed in all of the Nb–Zr2 pairs at 3.14 Å and in none of the Sc–Zr2 pairs at 3.18 Å.", "This is the lowest state found from 33 collinear starts. The list's distances and energies, per Sc or Zr or Nb atom, are from rougher runs with fewer k-points, on the structure relaxed from parallel spins. With the two compared states relaxed and with the full k-points, this state lies 4.2 meV per Sc or Zr or Nb atom below parallel spins. The list leaves out further states, from +11.0 up."]}}